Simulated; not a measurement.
{"formula": "CaEuFeSbO6", "space_group": "Pm", "property": "Mössbauer parameters", "of": {"nucleus": "121Sb"}, "method": {"name": "r²SCAN", "program": "dft", "known_error": "In our tests its isomer shifts missed 16 measured ones by 0.5 mm/s on average, and its quadrupole couplings missed 83 measured ones of various elements, three of them Sb's, by 10% in the median."}, "notes": ["The parameters are for atoms at rest. Velocities are for the γ ray of 37.13 keV. They are calculated without the U, on the structure and in the magnetic order that r²SCAN+U gave. The coupling is eQVzz, for the ground level's tabulated quadrupole moment Q of −543 mb (Stone, IAEA, INDC(NDS)-0833, 2021). A site's number counts its element's sites in the structure's order.", "The hyperfine field rests on the calculated magnetic order, leaves out its orbital and dipolar parts, and isn't given as a value. At Sb in Pd₂MnSb it was 15% too large (Phys. Rev. C 13, OSTI 7362589).", "The isomer shift is against InSb, from the density at the nucleus by a straight line that is fitted to the measured shifts of 16 sites. In our tests that line put InSb itself at +0.47 mm/s, and not at zero. How well it ranks similar crystals hasn't been tested.", "Spin–orbit coupling is left out, which can move the gradients at and beside Eu and Sb. In our tests it moved some heavy elements' by next to nothing, and Bi's in Bi₂Se₃ by over half.", "The gradients are those of the magnetic state, whose order, uneven filling of the orbitals or slight distortion can give a site a gradient or an asymmetry that the structure's symmetry forbids.", "The remaining notes are on the crystal's structure and ground state.", "r²SCAN puts Eu's filled 4f levels too high, which narrows the gap of a compound of divalent Eu or closes it, and its volume can be 5% too small. It also binds trivalent Eu too weakly, by about 0.6 eV for each Eu atom beyond its usual error, in our test against measurement.", "r²SCAN+U can choose the wrong magnetic order, or give one to a crystal that really has none.", "With a U, an order of the d orbitals can distort a crystal far more than it really does."], "caution": "The crystal's structure or ground state is in some doubt; see the notes after the results.", "structure": {"cell": {"a": 5.561, "b": 5.581, "c": 7.877, "beta": 90.22}, "sites": [["Ca", "1a", 0, 0, 0], ["Ca", "1b", 0.499, 0.5, 0.493], ["Eu", "1a", 0.0321, 0, 0.4953], ["Eu", "1b", 0.5333, 0.5, 0.0016], ["Fe", "1a", 0.5184, 0, 0.7469], ["Fe", "1b", 0.0179, 0.5, 0.2459], ["Sb", "1a", 0.5181, 0, 0.2466], ["Sb", "1b", 0.0183, 0.5, 0.7465], ["O", "1a", 0.4215, 0, 0.999], ["O", "1a", 0.6077, 0, 0.4957], ["O", "1b", 0.1124, 0.5, 0.9854], ["O", "1b", 0.9177, 0.5, 0.5089], ["O", "2c", 0.269, 0.2536, 0.6934], ["O", "2c", 0.2786, 0.2464, 0.2987], ["O", "2c", 0.7641, 0.2411, 0.1958], ["O", "2c", 0.7746, 0.248, 0.8013]], "relaxed_in": "r²SCAN+U (U = 2.5 eV on Fe)", "starting_structure": "a calculated one from the Alexandria database"}, "values": {"sites": {"Sb1": {"isomer_shift_mm_per_s": 8.02, "quadrupole_coupling_mm_per_s": -2.32, "Vzz_1e21_V_per_m2": 5.29, "asymmetry": 0.37, "Vzz_axis": "towards a neighbouring O", "contact_hyperfine_field_T": null}, "Sb2": {"isomer_shift_mm_per_s": 7.96, "quadrupole_coupling_mm_per_s": 3.09, "Vzz_1e21_V_per_m2": -7.06, "asymmetry": 0.22, "Vzz_axis": "towards a neighbouring O", "contact_hyperfine_field_T": null}}, "mean_isomer_shift_mm_per_s": 7.99}, "ground_state": {"method": "r²SCAN+U", "program": "dft", "energy_above_hull_meV_per_atom": 29, "magnetic_order": "ferrimagnetic"}, "notes_on_the_results": {"notes": ["At Sb1 the calculation gives a contact hyperfine field of −17.7 T, counted as positive along the crystal's net spin moment.", "At Sb2 the calculation gives a contact hyperfine field of +14.3 T, counted as positive along the crystal's net spin moment.", "By Löwdin's projections, Sb1's valence shell holds 0.94 s and 1.80 p electrons, of which the p orbital along the axis of Vzz holds 0.61 electrons, and the two across it 0.60 each on average; Sb2's valence shell holds 0.95 s and 1.80 p electrons, of which the p orbital along the axis of Vzz holds 0.60 electrons, and the two across it 0.60 each on average. These counts move charge from anions to cations, so they compare only between sites with like neighbours, and to about 0.03 electron. In our tests an imbalance of under 0.2 electron followed the gradient poorly. In a few test crystals an s electron was worth about −19 mm/s of shift, and a p electron +1.", "The remaining notes are on the crystal's structure and ground state.", "The crystal's relaxation began in space group F-43m with 10 atoms in the primitive cell, and didn't keep that symmetry.", "Its Eu has a moment of about 6 μB, which marks it as trivalent, or nearly so. The real trivalent ion has no moment in its ground state, since its orbital moment, which is left out here, cancels its spin. r²SCAN+U also puts its one empty majority-spin 4f level at or just above the Fermi level, which closes any real gap or makes it far too narrow.", "The electrons with a U may settle in several states, and this is the lowest that a search found in this cell.", "The crystal comes out as a metal with its U, which suits insulators: a U favours moments, and an order of charges or orbitals that would open a gap can be missed."]}, "run_times": {"this_property": ["r²SCAN single point (20 atoms, 36 k-points, spin-polarised): 16 min on 4 vCPUs (Intel Xeon).", "r²SCAN single point, 2 runs (20 atoms, 378 k-points, spin-polarised): 8.8 to 10 min each on 16 vCPUs (Intel Xeon).", "r²SCAN single point with electric field gradients, with its SCF unconverged (20 atoms, 768 k-points, spin-polarised): 32 min on 16 vCPUs (Intel Xeon).", "r²SCAN single point with electric field gradients, 2 runs (20 atoms, spin-polarised): 9.6 min (768 k-points) and 11 min (378 k-points) on 16 vCPUs.", "Together these used 20 vCPU-hours."]}}